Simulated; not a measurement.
{"formula": "SrLa5Ag6", "space_group": "Cmmm", "property": "optical response and colour of a metal", "method": {"name": "r²SCAN", "program": "dft", "known_error": "In our tests on 21 metals, its reflectance near 633 nm missed the measured one by 4 percentage points in the median, but by 19 to 28 in copper, TiN and AuAl₂, and in an earlier test by 38 in VN."}, "notes": ["The spectrum is that of independent particles, without local fields or spin–orbit coupling. The free electrons' damping isn't calculated, but taken as 0.1 eV. The transitions between bands are smeared by 0.1 eV, and their lifetimes, which would smooth peaks and dips, are left out.", "A reflectance is a flat surface's at normal incidence, and the colour is that of its mirror reflection in daylight. They and ε are means over polarisations. The film is free-standing and has that mean ε, and the sunlight is AM1.5G. The sphere is far smaller than the wavelength, and a value for a range is a mean over photon energy. The dip is the lowest clear local minimum from 390 to 750 nm, and its place is only rough.", "r²SCAN puts the filled d bands of Ag too high, so any transitions from them begin too low, in a true metal by some tenths of an eV. r²SCAN misplaces the f levels of La, so the transitions from or to them are unreliable.", "The lowest plasmon is taken as the first energy at which ε₁ rises through zero with an ε₂ under 2, or under 5 if that zero is sharp. The strongest peak of energy loss can lie far higher. Over 8 eV ε₁ often grazes zero, so the plasmon can be many eV wide, and another zero could have counted. Its energy hasn't been tested against measurement."], "values": {"unscreened_plasma_energy_of_free_electrons_eV": 3.87, "least_unscreened_plasma_energy_over_polarisations_eV": 3.41, "polarisation_of_plasmon_and_onset": "along a", "lowest_plasmon_eV": 10.65, "interband_onset_eV": null, "reflectance_percent": {"450 nm": 43, "550 nm": 57, "633 nm": 48, "650 nm": 48}, "permittivity_at_633_nm": {"ε1": -1.7, "ε2": 11}, "dip_in_reflectance": {"wavelength_nm": 620, "reflectance_percent": 47}, "interband_ε2": {"0.5 eV": 49, "0.75 eV": 32, "1 eV": 24, "1.25 eV": 15, "1.5 eV": 11, "2 eV": 11, "3 eV": 7.0, "5 eV": 7.9}, "plasmonic_quality_−ε1/ε2_at_633_nm": 0.15, "colour_CIELAB": {"L*": 77, "a*": -8, "b*": 10, "C*": 13}, "sunlight_absorbed_by_an_opaque_piece_percent": 41, "daylight_through_a_10_nm_film_percent": 38, "width_of_hyperbolic_range_eV": 0.0, "absorption_of_a_small_sphere_in_water_um2_per_um3": {"400 to 700 nm": 29, "700 to 1350 nm": 8.7}, "mean_interband_ε2_from_800_to_2500_nm": 24}, "structure": {"cell": {"a": 5.412, "b": 16.265, "c": 7.634}, "sites": [["Sr", "2a", 0, 0, 0], ["La", "2d", 0, 0, 0.5], ["La", "4i", 0, 0.3356, 0], ["La", "4j", 0, 0.3339, 0.5], ["Ag", "4l", 0, 0.5, 0.2613], ["Ag", "8n", 0, 0.1711, 0.2524]], "relaxed_in": "r²SCAN", "starting_structure": "a calculated one from the Alexandria database"}, "ground_state": {"method": "r²SCAN", "program": "dft", "energy_above_hull_meV_per_atom": 14, "magnetic_order": "none"}, "notes_on_the_results": {"notes": ["The free electrons' plasma energy is 3.87 eV (4.3 along a, 3.9 along b and 3.4 along c). The plasmon is given for light polarised along a, where the crystal conducts best. That polarisation's ε₁ first rises through zero at 3.86 eV, but with an ε₂ of 5.1 that is too damped to count as a plasmon. The lowest zero that is sharp, or has little loss, is the plasmon at 10.65 eV.", "Up to 8 eV, the mean ε₂ of the transitions between bands has a local peak of 7.9 at 5.0 eV. For light polarised along a, the ε₂ of the transitions between bands is already over 1 at 0.3 eV, the lowest energy that is looked at, so no onset is given. A clear window, in which it stays under 1 just above the plasmon, is looked for only where the plasmon lies under 5 eV.", "Between 0.5 and 5 eV, a small sphere of it in water absorbs with its most prominent peak at 3.72 eV, where its cross-section for each volume is 55 μm² per μm³ and ε is −0.55 + 5.3i for the polarisation that absorbs most. The sphere's plasmon needs ε₁ near −3.5 and a small ε₂.", "From 3.36 eV to 3.46 eV, ε₁ is negative for one polarisation and positive for another, and that is the widest of several such stretches. But to count as hyperbolic it has to be larger in size than ε₂ in both, and no such range is 0.05 eV wide. Within that stretch it comes nearest at 3.40 eV, where ε is −0.55 + 6.6i along a, −0.26 + 6.7i along b and 0.09 + 6.4i along c."]}, "run_times": {"this_property": ["r²SCAN single point with independent-particle optics (12 atoms, 200 k-points, 100-point k-mesh for the optics, 248 bands, k·p interpolation between the k-points): 3.2 min on 4 vCPUs (AMD EPYC)."]}}